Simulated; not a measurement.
{"formula": "YGa", "space_group": "Cmcm", "property": "phonon-limited electrical resistivity", "method": {"name": "An attempt at harmonic phonons and their coupling to the electrons by linear response in r²SCAN, without spin–orbit coupling, and then at the Boltzmann equation, whose result our own script scales to the converged plasma energy", "program": "dft", "known_error": "In our tests it gave 0.35 to 1.6 times the measured resistivities of 37 compounds, and typically 0.85 times."}, "notes": ["The DFT code relaxed the crystal again in r²SCAN, where its volume is the same. Linear response gave its harmonic phonons and their coupling to the electrons, on a mesh that stands for a supercell 12 Å wide. The electrons' smearing of 0.4 eV, with which the phonons were calculated, can hide a weak charge-density wave. For the sums over the Fermi surface, the phonons and their coupling were interpolated onto a much denser mesh."], "caution": "Some of these results are doubtful; see the notes after them.", "structure": {"cell": {"a": 4.32, "b": 10.872, "c": 4.07}, "sites": [["Y", "4c", 0, 0.1394, 0.25], ["Ga", "4c", 0, 0.4261, 0.25]], "relaxed_in": "r²SCAN", "starting_structure": "a measured one from the Crystallography Open Database"}, "values": {"resistivity_300K_microohm_cm": null}, "ground_state": {"method": "r²SCAN", "program": "dft", "energy_above_hull_meV_per_atom": 0, "magnetic_order": "ferromagnetic"}, "notes_on_the_results": {"notes": ["No value is given. The ground state has moments, which a run in PBEsol didn't keep, and this calculation is of the crystal without them.", "The run's numbers follow all the same. They may be far off.", "By the Boltzmann equation, phonons give a perfect crystal 55.9 μΩ cm at 300 K, as the inverse of its mean conductivity. It is 63.0 along a, 71.2 along b and 42.0 along c.", "Carriers, in r²SCAN: a plasma energy of 3.17 eV, 0.91 states per eV per atom at the Fermi level, and a root mean square speed of 0.32 × 10⁶ m/s. The plasma energy is a root mean square over directions. It is 3.11 along a, 2.77 along b and 3.57 along c. The density of states is averaged over much less than 0.1 eV, and a mean over that range differs from it.", "Scattering: λ = 0.46, and λ_tr = 0.51 with each collision counted by how much it turns the current. Half of λ_tr comes from phonons under 15.1 meV. The lifetime, by Drude's formula, is 8.71 fs.", "In μΩ cm, the resistivity is 1207 λ_tr over the square of the plasma energy in eV, times 0.97 for how fully 300 K excites the phonons, and times 0.94 for the rest: the current favours the states that scatter least, and the bands change within kT of the Fermi level. With only the temperature and the phonons' excitation changed, as in Ziman's formula, it rises by 0.355% per K at 300 K, and falls to 9.49 μΩ cm at 77 K, where that formula errs high. Half of the resistivity at 77 K comes from phonons under 14.3 meV.", "The mean free path, weighted by the current, is 3.49 nm. A square wire 8 nm wide along c, the best of three directions at right angles, would have 53.8 μΩ cm, if its walls scatter every electron diffusely. Wires in other directions may differ: in our two tests on cubic metals, they gave up to 7% more in NiAl, and about twice as much in ReO₃.", "By Drude's formula, the resistivity is scaled from the plasma energy on the Fermi surface's mesh to the converged one. The mean free path isn't scaled, and its change with the mesh isn't given. With an eighth of the points on the mesh for the Fermi surface, the resistivity comes out within 1%, and the wire's differs by 1%. The full mesh's density of states is within 3% of the converged one. The phonons' own mesh wasn't refined. The phonons were calculated directly at none of the wavevectors that would double the primitive cell, so an instability there could be missed.", "The Fermi level lies on a narrow peak, where the density of states is 33% above its mean over about 0.2 eV either way. The smeared phonons don't feel that peak, and scattering would wash it out, so λ may be too high. Spin fluctuations are left out, and if they are strong here they would add to the resistivity.", "The remaining notes are on the crystal's structure and ground state.", "DFT often gives a metal weak moments that the real one lacks, so this one's may not be real."]}, "run_times": {"this_property": ["r²SCAN single point (4 atoms, 120 k-points): 4 s on 4 vCPUs (AMD EPYC).", "r²SCAN relaxation (4 atoms, 400 k-points, 4 steps): 10 s on 4 vCPUs (AMD EPYC).", "r²SCAN relaxation (4 atoms, 2,160 k-points, 3 steps): 9 s on 16 vCPUs (AMD EPYC).", "r²SCAN DFPT electron–phonon coupling with its ground state, Boltzmann resistivity and Eliashberg equations (4 atoms, 9×9×9 k-mesh, 3×3×3 q-mesh, 20×20×20 fine k- and q-mesh): 7.0 min on 60 vCPUs (Intel Xeon).", "Together these used 7.1 vCPU-hours."]}}